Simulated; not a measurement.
{"film": "silicon-rich hydrogenated amorphous silicon nitride (SiN:H) with 13% H", "guest": "Sc", "charge": "+1", "method": "Plane-wave PAW DFT in our DFT code, at Γ, in fixed periodic cells with one added atom of the guest. Many starts were proposed by a learned potential, and r²SCAN found every structure here, with a cutoff of 330 eV, coarse grids and a held total spin. Energies are single points at those structures, with a free spin and the program's search for lower electronic states, in r²SCAN, r²SCAN+rVV10 and PBEsol at 570 eV, and in HSE06 and DD-PBE0 at 510 eV. (The cutoffs are smooth, and the program's warnings quote their upper ends, 10% higher.) Another method may prefer another site, spin or path than r²SCAN's. DD-PBE0 is PBE0 with 1/ε∞ of exact exchange, here 0.25. A full shell with a wide gap was tested for a magnetic state only in r²SCAN. There is no spin–orbit coupling, and no thermal or zero-point term. A cell's highest filled and lowest empty Kohn–Sham levels are given where they lie at the guest, shifted for its images, which can put them outside the gap.", "cells": "The film is modelled by 5 periodic cells, with no surface, which were chosen from 12 for a low energy and a wide gap. Each was built from chosen groups, with no dangling bond, by Wooten, Winer and Weaire's bond switching on our own rough springs, at a chosen 2.6 g/cm³, so its chemistry is assumed, and a deposited film has more defects. The learned potential PET-MAD-S 1.6 then relaxed each, with or without a brief anneal, and kept whichever of 50 or more local disturbances lowered it, and r²SCAN+rVV10 relaxed it to zero stress. This record uses 2 of them.", "check_against_measurements": "This film and charge haven't been checked. In the method's main check, which it missed, singly charged ions' barriers in SiO₂ and As₂Se₃ were about a quarter too low. Six looser comparisons were from 56% too low to 31% too high, and four disputed or doubtful measurements were missed by factors of 2 to 9.", "known_errors": "Cells' barriers scatter by a median 21% of their mean. A missed chain leaves a barrier too high, and a missed site too low. Searched twice as hard from another seed, 11 barriers under 2.8 eV moved by a mean of 7% (37% at worst). Higher ones are usually too high: 11 moved by a mean of 12% (39% at worst), mostly downwards. The RPA, at r²SCAN's structures, differed from 113 full shells' barriers by a mean of 4%, and VASP's r²SCAN from 14 barriers by 1%. In cells four times as large, 9 barriers at charge +1 moved by a mean of 1.4%, and 3 other saddles weren't found again. Real films have rarer and deeper traps, and other defects, than a few small cells do.", "film_alone": {"atoms_in_a_cell": {"Si": 52, "N": 56, "H": 16}, "density_g_per_cm3": 2.63, "r²SCAN_permittivity_at_Γ_as_a_median_of_three_cells": {"static": 7.06, "optical": 4.07}, "gap_at_Γ_eV": {"r²SCAN": 2.62, "r²SCAN+rVV10": 2.59, "PBEsol": 2.21, "HSE06": 3.29, "DD-PBE0": 4.03}, "flaws_summed_over_these_cells": {"Si with 3 bonds": 2}}, "definitions": "A cell's barrier is the highest top on the lowest chain of hops found that takes the guest from its lowest site to a site at least 10 Å away, and counts from the lowest site. The search, in r²SCAN, pulled the guest from the low sites in many directions, ran elastic bands between some of them, converged the saddles that mattered, and relaxed to both sides of each. The other methods were run only at the first site and r²SCAN's one or two highest tops, so they can miss their own highest. It's that atom's own barrier, with no field and no other defect. The charge is the whole cell's, and the barrier has no correction for its images. The film's strain energy is that of its atoms as they stand, with the guest taken away, over the untouched film. Its lasting change compares the last site with the first, each emptied and relaxed. Two of the film's atoms count as bonded up to 0.33 Å over their covalent radii's sum, unless both are Si, Ge, B or P and they share two or more N, O or C neighbours. A bond is listed as broken or made only if their distance also changes by over 0.5 Å, and a metal's contacts with metals, Si or Ge aren't listed.", "this_charge's_mean_energy_over_the_stablest_at_mid-gap_eV": {"r²SCAN": 0.0, "HSE06": 0.0}, "mean_barrier_eV": {"r²SCAN": 3.29, "r²SCAN+rVV10": 3.28, "PBEsol": 3.06, "HSE06": 3.35, "DD-PBE0": 3.37}, "methods_spread_percent_of_r²SCAN's": 9, "methods_agree_on_the_cells'_order": true, "rates": {"about": "log₁₀ of the rate a second of such a move, from each method's mean barrier, with an assumed prefactor of 10¹³ a second, no field, and the film and the charge unchanged. An error of 0.2 eV is 1.5 powers of ten at 400 °C.", "100 °C": {"r²SCAN": -31.4, "r²SCAN+rVV10": -31.3, "PBEsol": -28.3, "HSE06": -32.2, "DD-PBE0": -32.5, "r²SCAN's_slowest_and_fastest_cells": [-33.9, -29.0]}, "400 °C": {"r²SCAN": -11.6, "r²SCAN+rVV10": -11.6, "PBEsol": -9.9, "HSE06": -12.1, "DD-PBE0": -12.2, "r²SCAN's_slowest_and_fastest_cells": [-13.0, -10.3]}}, "by_cell": {"cell 1": {"search": "9 paths that a learned potential proposed, 216 pulls (62 of them drawing together atoms of the film that had lost a bond) and 15 bands met 164 sites and 24 converged saddles, in 12,972 force calls, of which the last 7,273 gained little or nothing.", "barrier_eV": {"r²SCAN": 3.47, "r²SCAN+rVV10": 3.41, "PBEsol": 3.31, "HSE06": 3.6, "DD-PBE0": 3.61}, "r²SCAN": {"lowest_site": {"film's_bonds_changed": {"broken": {"Si–N": 2}, "made": {"Si–Si": 1}}, "neighbours_Å": "N 2.00, N 2.05, H 2.20, N 2.24, N 2.46, N 2.61", "cell's_moment_μB": 0, "lowest_empty_level": {"over_the_film's_valence_edge_eV": 1.73, "share_on_the_guest": 0.5}, "film's_strain_energy_eV": 6.01, "atoms_within_3.6_Å_of_the_guest_xyz": "N -0.76 0.46 1.80; N -1.04 1.54 -0.85; H 1.77 0.83 1.00; N 1.65 -1.40 -0.56; N -1.19 -1.97 0.88; N -1.65 -0.78 -1.86; H 2.51 -0.89 -0.35; Si -1.83 -0.81 2.06; Si -2.10 -2.01 -0.66; Si 1.68 2.33 0.83; Si -2.40 0.83 -1.59; N 1.46 2.56 -0.87; Si -0.12 2.67 -1.66; Si -1.24 2.07 2.03; N 0.32 2.86 1.68; Si 1.71 -1.81 -2.32; Si 1.62 -3.00 0.33; N 0.95 -0.69 -3.38"}, "highest_top": {"distance_from_the_lowest_site_Å": 6.3, "film's_bonds_changed_since_then": {"broken": {"Si–Si": 2, "Si–N": 1}, "made": {"Si–N": 3}}, "neighbours_Å": "H 1.97, N 2.45, N 2.46, Si 2.71, N 2.94", "cell's_moment_μB": 0, "lowest_empty_level": {"over_the_film's_valence_edge_eV": 1.06, "share_on_the_guest": 0.69}, "film's_strain_energy_eV": 5.69, "atoms_within_3.6_Å_of_the_guest_xyz": "H 0.65 -1.81 0.44; N -2.06 1.31 0.21; N -1.76 -0.96 1.42; Si 1.07 1.62 1.89; Si 2.13 -1.78 -0.19; Si -1.97 0.71 1.96; N -0.07 2.79 -0.92; N -1.79 -0.19 -2.41; N -0.48 1.19 2.78; Si -2.88 0.30 -1.02; Si -2.83 -1.60 0.12; Si -1.63 3.00 -0.13; N 0.35 -1.79 2.91; N 3.03 -1.32 1.25"}, "hops": [{"top_eV": 2.19, "neighbours_at_the_top_Å": "N 1.99, H 2.13, H 2.15, N 2.22, N 2.91", "next_site_eV": 0.31, "neighbours_there_Å": "N 2.01, H 2.32, N 2.34, N 2.37, Si 2.62", "guest_moves_Å": 3.9, "film's_largest_move_Å": 1.5, "lesser_sites_passed": 3}, {"top_eV": 2.41, "neighbours_at_the_top_Å": "H 2.02, N 2.32, H 2.36, N 2.46, N 2.59, Si 2.65, N 2.67", "next_site_eV": 0.91, "neighbours_there_Å": "N 1.95, H 2.03, N 2.46, N 2.68, Si 2.69", "guest_moves_Å": 3.4, "film's_largest_move_Å": 0.8, "lesser_sites_passed": 5}, {"top_eV": 2.33, "neighbours_at_the_top_Å": "N 2.07, H 2.18, N 2.19, Si 2.49, N 2.94", "next_site_eV": 1.14, "neighbours_there_Å": "N 1.98, N 2.08, H 2.32, H 2.34, Si 2.56", "guest_moves_Å": 3.3, "film's_largest_move_Å": 1.7, "lesser_sites_passed": 2}, {"top_eV": 2.8, "neighbours_at_the_top_Å": "H 2.19, N 2.27, N 2.31, Si 2.48, H 2.54", "next_site_eV": 1.18, "neighbours_there_Å": "N 2.02, N 2.19, N 2.31, Si 2.61, N 2.62, N 2.77, N 2.79", "guest_moves_Å": 3.9, "film's_largest_move_Å": 1.7, "lesser_sites_passed": 3}, {"top_eV": 3.47, "neighbours_at_the_top_Å": "H 1.97, N 2.45, N 2.46, Si 2.71, N 2.94", "next_site_eV": 0.31, "neighbours_there_Å": "N 2.01, H 2.32, N 2.34, N 2.37, Si 2.62", "guest_moves_Å": 5.2, "film's_largest_move_Å": 1.4, "lesser_sites_passed": 6}, {"top_eV": 2.19, "neighbours_at_the_top_Å": "N 1.99, H 2.13, H 2.15, N 2.22, N 2.91", "next_site_eV": 0.01, "neighbours_there_Å": "N 2.00, N 2.04, H 2.19, N 2.23, N 2.46, N 2.62", "guest_moves_Å": 3.9, "film's_largest_move_Å": 1.0, "lesser_sites_passed": 2}], "film's_bonds_changed_at_the_end": "none", "lasting_change_in_the_film_eV": 0.0}}, "cell 2": {"search": "8 paths that a learned potential proposed, 339 pulls (87 of them drawing together atoms of the film that had lost a bond) and 13 bands met 168 sites and 34 converged saddles, in 16,176 force calls, of which the last 7,249 gained little or nothing.", "barrier_eV": {"r²SCAN": 3.11, "r²SCAN+rVV10": 3.14, "PBEsol": 2.82, "HSE06": 3.11, "DD-PBE0": 3.12}, "r²SCAN": {"lowest_site": {"film's_bonds_changed": {"broken": {"N–H": 1}}, "neighbours_Å": "H 1.84, N 2.00, N 2.19, N 2.32, N 2.77", "cell's_moment_μB": 0, "lowest_empty_level": {"over_the_film's_valence_edge_eV": 1.81, "share_on_the_guest": 0.56}, "film's_strain_energy_eV": 5.46, "atoms_within_3.6_Å_of_the_guest_xyz": "H -0.48 -0.59 1.67; N 1.16 1.61 -0.16; N -0.98 -0.45 -1.91; N -1.70 1.34 0.84; N -0.63 -2.67 -0.41; Si -2.37 -0.24 1.47; Si -0.31 -2.07 -2.01; N 1.15 0.94 -2.72; Si 1.31 2.57 1.24; N 1.40 -1.89 -2.12; Si 1.48 2.27 -1.67; Si -2.30 -2.23 0.07; Si -0.95 2.46 2.02; Si -0.39 0.55 -3.28; H 0.70 -0.53 3.38; Si -2.72 -0.53 -2.12; Si -2.82 2.10 -0.40; Si 2.15 -0.47 -2.80; N 2.27 1.59 2.26; H 2.95 1.00 1.78"}, "highest_top": {"distance_from_the_lowest_site_Å": 6.7, "film's_bonds_changed_since_then": {"broken": {"Si–N": 1}, "made": {"Si–Si": 1, "N–H": 1}}, "neighbours_Å": "N 1.98, H 2.12, N 2.40, Si 2.66, N 2.78, N 2.91, Si 3.00", "cell's_moment_μB": 0, "lowest_empty_level": {"over_the_film's_valence_edge_eV": 1.31, "share_on_the_guest": 0.66}, "film's_strain_energy_eV": 5.12, "atoms_within_3.6_Å_of_the_guest_xyz": "N 0.54 -1.48 -1.20; H 1.74 0.15 1.22; N -1.41 1.22 1.50; Si 1.98 1.51 0.55; Si -1.10 -1.99 -1.37; Si -0.15 2.42 1.09; N 2.35 1.00 -1.09; N -2.38 1.39 -0.93; Si -2.54 -1.48 0.61; Si -2.87 0.77 0.60; H -1.81 -1.27 -2.47; Si 1.48 -1.38 -2.63; N -1.65 -2.05 2.06; N -0.65 3.45 -0.22; H -2.89 1.02 -1.73; H 1.07 -0.18 -3.37"}, "hops": [{"top_eV": 2.07, "neighbours_at_the_top_Å": "H 2.08, N 2.10, H 2.14, N 2.22, N 2.28", "next_site_eV": 0.63, "neighbours_there_Å": "H 1.80, N 2.00, H 2.23, N 2.27, H 2.35", "guest_moves_Å": 2.8, "film's_largest_move_Å": 2.5, "lesser_sites_passed": 2}, {"top_eV": 3.01, "neighbours_at_the_top_Å": "H 1.94, N 2.08, H 2.20, N 2.25, H 2.26", "next_site_eV": 2.31, "neighbours_there_Å": "N 2.02, H 2.14, N 2.35, H 2.50, N 2.60, N 2.97, Si 3.01", "guest_moves_Å": 2.9, "film's_largest_move_Å": 2.1, "lesser_sites_passed": 2}, {"top_eV": 3.11, "neighbours_at_the_top_Å": "N 1.98, H 2.12, N 2.40, Si 2.66, N 2.78, N 2.91, Si 3.00", "next_site_eV": 2.01, "neighbours_there_Å": "N 2.05, H 2.10, N 2.45, N 2.52, H 2.55", "guest_moves_Å": 2.8, "film's_largest_move_Å": 0.4}, {"top_eV": 2.85, "neighbours_at_the_top_Å": "H 1.90, H 2.02, H 2.26, N 2.29, N 2.92", "next_site_eV": 0.61, "neighbours_there_Å": "H 1.95, H 2.05, N 2.18, N 2.27, N 2.57, Si 2.60", "guest_moves_Å": 3.9, "film's_largest_move_Å": 2.7, "lesser_sites_passed": 4}, {"top_eV": 1.93, "neighbours_at_the_top_Å": "H 1.93, H 2.06, N 2.21, N 2.23, N 2.34, N 2.70", "next_site_eV": 0.78, "neighbours_there_Å": "H 2.10, N 2.10, H 2.16, N 2.42, N 2.44, Si 2.46, Si 3.27", "guest_moves_Å": 0.8, "film's_largest_move_Å": 2.8}, {"top_eV": 1.6, "neighbours_at_the_top_Å": "N 2.02, H 2.12, N 2.15, N 2.35, N 2.45, H 2.60", "next_site_eV": 0.96, "neighbours_there_Å": "N 2.05, N 2.35, N 2.39, N 2.41, N 2.61, N 2.75, N 2.85", "guest_moves_Å": 2.8, "film's_largest_move_Å": 0.7}], "film's_bonds_changed_at_the_end": {"broken": {"Si–N": 1}, "made": {"N–H": 1}}, "lasting_change_in_the_film_eV": -2.44}}}, "run_times": ["further relaxations at one charge, in r²SCAN at the searches' cutoff, in our DFT code, 2 runs (125 atoms): 80 to 89 s each on one H100.", "a stretch of the search for hops, in r²SCAN at the searches' cutoff, in our DFT code, 4 runs (125 atoms): 505 to 1,137 s each on one H100.", "searches for saddles and their ends with a learned potential, and not DFT, 4 runs (125 atoms): 519 to 652 s each on one shared H100.", "saddles from proposed paths, in r²SCAN at the searches' cutoff, in our DFT code, 2 runs (125 atoms): 178 to 237 s each on one H100.", "bands that could complete a lower chain, in r²SCAN at the searches' cutoff, in our DFT code (125 atoms): 35 s on one H100.", "single points in r²SCAN, with the search for lower states, in our DFT code, 8 runs (124 to 125 atoms): 48 to 996 s each on 8 vCPUs (AMD EPYC 9755).", "single points in r²SCAN, then r²SCAN+rVV10, then PBEsol, with the search for lower states, in our DFT code, 5 runs (125 atoms): 214 to 621 s each on 8 vCPUs (AMD EPYC 9755).", "single points in HSE06, then DD-PBE0, with the search for lower states, in our DFT code, 5 runs (125 atoms): 25 to 86 s each on one H100.", "relaxations of the film with the guest taken out, in r²SCAN at the searches' cutoff, in our DFT code, 2 runs (124 atoms): 319 to 451 s each on 4 vCPUs (AMD EPYC 9755)."]}